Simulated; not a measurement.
{"formula": "Ti3O", "space_group": "Cmmm", "property": "electric field gradients and quadrupole couplings", "method": {"name": "r²SCAN", "program": "dft", "known_error": "In our tests on 74 crystals, 83 quadrupole couplings of various elements lay typically 10% from the measured ones, and within 25% four times in five, though small ones can be far off."}, "notes": ["The gradients are for atoms at rest. Vzz is the tensor's principal value of largest size. A coupling is the size of eQVzz/h, for the isotope's tabulated quadrupole moment Q (Stone, IAEA, INDC(NDS)-0833, 2021). A site's number counts its element's sites in the structure's order."], "caution": "Some of these results are doubtful; see the notes after them.", "values": {"sites": {"Ti1": {"Vzz_1e21_V_per_m2": 4.37, "asymmetry": 0.21, "Vzz_axis": "along a (towards a neighbouring O)", "isotope": "49Ti", "quadrupole_coupling_size_MHz": 26.1, "highest_NQR_line_MHz": 5.57}, "Ti2": {"Vzz_1e21_V_per_m2": 3.48, "asymmetry": 0.63, "Vzz_axis": "along a", "isotope": "49Ti", "quadrupole_coupling_size_MHz": 20.8, "highest_NQR_line_MHz": 4.26}, "O": {"Vzz_1e21_V_per_m2": 0.79, "asymmetry": 0.99, "isotope": "17O", "quadrupole_coupling_size_MHz": 0.489, "highest_NQR_line_MHz": 0.13}}}, "structure": {"cell": {"a": 4.446, "b": 8.257, "c": 2.909}, "sites": [["Ti", "2a", 0, 0, 0], ["Ti", "4j", 0, 0.3267, 0.5], ["O", "2b", 0.5, 0, 0]], "relaxed_in": "r²SCAN", "starting_structure": "a calculated one from the Open Quantum Materials Database"}, "ground_state": {"method": "r²SCAN", "program": "dft", "energy_above_hull_meV_per_atom": 0, "magnetic_order": "none"}, "notes_on_the_results": {"notes": ["At O, a coarser mesh of k-points may change the gradient by up to a quarter, or by 0.04 × 10²¹ V/m² where it is small.", "Where the asymmetry is near 1, Vzz's sign and axis say little."]}, "run_times": {"this_property": ["r²SCAN single point with electric field gradients, 2 runs (4 atoms): 11 s (7,344 k-points) and 25 s (18,750 k-points) on 16 vCPUs (AMD EPYC)."]}}